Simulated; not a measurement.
{"formula": "NaY(PO4)F", "space_group": "C2/m", "property": "point defect", "of": {"defect": "Na on Y's site"}, "method": {"name": "r²SCAN supercell at one k-point, searched from several starting structures in PBEsol, corrected for its size, and set against HSE06's band edges", "program": "VASP 6.6.1, with our DFT code for the band edges and the permittivity, and pydefect 0.10.1 for the correction", "known_error": "This sort of defect wasn't checked systematically, but donors' levels deeper than 0.1 eV were 0.4 eV from measured ones on average, and anion vacancies' 0.6 eV, and localised holes were up to 0.8 eV too deep; formation energies were 0.5 eV off for Schottky and Frenkel pairs, nearly all in halides, and a like calculation of neutral oxygen vacancies was 0.8 eV off."}, "notes": ["Charges from 0 to −2 were calculated, in a supercell of 64 atoms whose images lie 9.5 Å apart. There, at one mean-value k-point, away from Γ, VASP relaxed eleven defect structures with PBEsol, and then, with r²SCAN, the best at each charge that the defect held. A relaxation stops, often at its first step in the second functional, once it is predicted to gain under 4 meV more in the first or 8 meV in the second, and that gain is counted. One that runs out of steps may have up to 50 meV left. The size correction (after Kumagai and Oba) uses a static permittivity of 8.4 to 12.1 by axis.", "The remaining notes are on the crystal's structure and ground state.", "The gap in r²SCAN is typically 20 to 30% too narrow, by our tests."], "caution": "Some of these results are doubtful; see the notes after them.", "structure": {"cell": {"a": 8.916, "b": 6.936, "c": 6.472, "beta": 105.99}, "sites": [["Na", "4g", 0, 0.205, 0], ["Y", "4i", 0.2172, 0, 0.6175], ["P", "4i", 0.346, 0, 0.2233], ["O", "4i", 0.2411, 0, 0.992], ["O", "4i", 0.4821, 0, 0.7744], ["O", "8j", 0.1938, 0.3243, 0.6544], ["F", "4i", 0.0192, 0, 0.3096]], "relaxed_in": "r²SCAN", "starting_structure": "a calculated one from the Materials Project"}, "values": {"host_band_gap_eV": 7.52, "stable_charges": [0, -1, -2], "further_charges_may_be_stable": true, "transition_levels": [{"charges": "0/-1", "above_valence_band_eV": null, "below_conduction_band_eV": null}, {"charges": "-1/-2", "above_valence_band_eV": 2.44, "below_conduction_band_eV": 5.08, "kind": "hole localised at the defect"}], "formation_energy_with_fermi_level_at_valence_band_top_eV": {"0": null, "-1": 4.47, "-2": 6.91}, "formation_energy_with_fermi_level_in_mid_gap_eV": -0.61, "growth_for_these_energies": {"favours_the_defect": "most", "chemical_potentials_from_elements_at_0_K_eV": {"Na": -3.06, "Y": -9.63}, "in_equilibrium_with": ["O₂ gas at 1000 K and 1 bar", "solid NaF from the Materials Project", "solid YPO₄ from the Materials Project", "solid NaYF₄ from the Materials Project", "solid Na₄P₂O₇ from the Materials Project"]}, "opposite_growth": {"chemical_potentials_from_elements_at_0_K_eV": {"Na": -1.04, "Y": -3.8}, "in_equilibrium_with": ["solid NaF from the Materials Project", "solid YPO₄ from the Materials Project", "solid Na₃P₇ (structure by analogy)", "solid YOF from the Materials Project", "solid Na₃Y(PO₄)₂ (structure by analogy)"], "adds_to_formation_energy_eV": 3.81}, "unpaired_electrons": {"-1": 1, "-2": 0}, "capture_of_a_carrier": {"charge_before": -1, "captures": "electron", "zero_phonon_line_eV": 5.08, "relaxation_energy_eV": 1.7, "mean_phonon_energy_meV": 73, "huang_rhys_factor": 23.5, "classical_barrier_to_nonradiative_capture_eV": 1.68, "emission_peak_if_radiative_eV": 3.38, "emission_width_at_300_K_eV": 0.88}}, "ground_state": {"method": "r²SCAN", "program": "our DFT code", "energy_above_hull_meV_per_atom": 2, "magnetic_order": "none"}, "notes_on_the_results": {"notes": ["Aligned by the mean electrostatic potential, HSE06's valence-band top lies 0.84 eV below r²SCAN's, and its conduction-band bottom 0.23 eV above r²SCAN's, whose gap is 6.44 eV with the supercell's settings. Unless it is said below, a deep level stays put while those edges move, so its depth changes by that edge's shift.", "The level (0/−1) isn't given: a further hole may well be held like the one before it, but this method can't show how deeply. At the level (−1/−2) the hole is localised on a pair of O that were 2.53 Å apart. Its energy is taken from the orbital that it empties, in the distorted cell with that orbital filled, since r²SCAN would spread it out, and moves with the valence-band top from r²SCAN to HSE06. It isn't known whether the defect can turn positive.", "At a charge of −2, it has 2 F at 2.23 to 2.32 Å and 6 O at 2.32 to 2.58 Å, where Y had 2 F at 2.28 Å and 6 O at 2.28 to 2.45 Å. At a charge of −1 the defect has the localised hole. It is shared by two O, which close from 2.53 to 2.26 Å and hold 48% and 43% of its orbital.", "These energies put the crystal 2 meV per atom above its competing phases of other formulas, which is within the functional's error, so it is taken as level with them, which narrows the chemical potentials' range or fixes them.", "At a charge of −1 the defect can capture an electron from the conduction-band bottom, which frees 5.08 eV. The atoms then move, by 3.3 amu^½ Å in mass-weighted distance, and give 1.70 eV to phonons, so the emission peaks at 3.38 eV. Of that relaxation, 0.55 eV is the correction for the cell's size, mostly for the ions' polarisation beyond it. The motion and its forces are only those within the cell. By the forces that set off that motion, the phonons' mean energy is 73 meV, and so the Huang–Rhys factor is 23. That makes the band 0.83 eV wide at half its height in the cold, and 0.88 eV at 300 K. The two states' parabolas cross 1.7 eV up, which is the classical barrier to capture without light. Any error in HSE06's gap passes into these energies. Stiff modes rule the phonons' mean energy, so the Huang–Rhys factor is a lower bound. The electron is taken from its band's edge, though by this method it first traps itself in this crystal, by 0.38 eV, which would lower the zero-phonon line by as much. In our tests in GaN, this method's emission peaks were 0.15 to 0.9 eV too low.", "These further numbers aren't settled. A state at a charge of 0 isn't counted, since this method can't put a further, loosely held hole on the same footing as the trapped first one. If it is counted, then by r²SCAN's own states, at 0, −1 and −2, without the trapped one, (0/−2) lies 0.92 eV above the valence-band top, and the metastable (0/−1) lies 1.16 eV above the valence-band top. A carrier in a wide orbital is counted from its band edge there, and moves with it from r²SCAN to HSE06. The energy of so spread a hole depends on the cell. At its one k-point, the perfect crystal's highest filled level lies 0.05 eV below the valence-band top.", "By this method a hole also traps itself in the perfect crystal, by 1.09 eV, so no more than the rest of its depth binds it to the defect.", "These numbers aren't settled, and are only for information. With the Fermi level at the valence-band top, the formation energy came out at 4.23 eV or less at a charge of 0. A bound isn't a run's energy, but that of the next charge with a weakly bound carrier added.", "F₂ and O₂ are taken as no richer than at 1000 K and 1 bar, and all else is at 0 K. With the Fermi level less than 4.06 eV below the conduction-band bottom its energy is below zero, so it would form until it had pushed the Fermi level back.", "Only the nearest neighbours are listed, so longer bonds may be left out. HSE06 often makes so wide a gap too narrow, by a few tenths of an eV or, in the widest, by over 2 eV, so levels may lie further from one edge or both than is given, and one just inside the true gap may be missed. The edges' error also passes into the formation energies of charged states, and of those with a shallow or localised carrier."]}, "run_times": {"this_property": ["Our DFT code, r²SCAN single point (16 atoms, 48 k-points): 9 s on 4 vCPUs (Intel Xeon).", "Our DFT code, HSE06 single point with band energies (16 atoms, 30 k-points, bands at 2 k-points): 37 s on 16 vCPUs (Intel Xeon).", "Our DFT code, r²SCAN single point with band energies (16 atoms, 100 k-points, bands at 4 k-points): 13 s on 4 vCPUs (Intel Xeon).", "Our DFT code, r²SCAN DFPT Γ-point phonons, permittivity and Born charges with their ground state (16 atoms, 48 k-points, further k-points of its own for the field's response): 28 s on 16 vCPUs (AMD EPYC).", "pydefect, finite-size charge corrections, 15 runs: 2 to 4 s each on 4 vCPUs (Intel Xeon), summing to 35 s.", "Its runs, timed or not, include those on the perfect crystal, and any on an element, but not those behind its hull of competing phases."]}}